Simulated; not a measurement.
{"formula": "K2CdNiCl6", "space_group": "R-3m", "property": "orbital make-up of the electronic states", "method": {"name": "r²SCAN+U+rVV10 (U = 2.4 eV on Ni), with Löwdin's projections of the states", "program": "our DFT code", "known_error": "In our tests on eleven compounds of Cr to Ni, VASP's U, which acts on other orbitals than our DFT code's, gave the d states 1 to 9 points more of the valence edge, in one made the lowest empty state another band's, and moved the d states' centre up by up to 0.4 eV and the anion's p down by up to 0.6 in the five where those were compared, while another choice of orbitals often changes a share by 10 to 60% of itself."}, "notes": ["Our DFT code projects the states on free atoms' orbitals, made orthogonal by Löwdin's method, and our own script averages over energy, so counts and shares are approximate.", "A shell's centre is the mean energy of the middle 80% of its filled states, over all its element's atoms, and its marks are the means around their 10% and 90% points. Its count includes its share of the bonds, so a formally empty shell has one too.", "In our tests against measurement (in arXiv:1505.05245 and arXiv:2007.11150), r²SCAN put the d states of Zn and Cd 1.6 to 3.2 eV too high.", "Energies are from the valence-band top, and states are counted down to −12 eV, or −17 for K 3p, Cd 4d and Cl 3p. A shell may have gaps between its marks, so its centre is a mean and needn't be a level. Weight in a distant band can pull a mark far out, and the centre too.", "The U lowers the filled states of the shell that it acts on and raises the empty ones, so these figures depend on its size.", "The shares of the highest filled and the lowest empty state are means over any states that are degenerate with them. Those within 0.3 eV can differ, since a flatter band nearby can outweigh that state.", "The rest of the states lies in shells that aren't named, such as most elements' outer s, or in no orbital, as between the atoms. Most metals' empty p shells aren't projected on, so their neighbours' counts and shares take in part of that weight.", "The remaining notes are on the crystal's structure and ground state.", "In our tests on five chlorides and bromides, the gap in r²SCAN with a U was up to 1.5 eV too narrow.", "r²SCAN+U+rVV10 can choose the wrong magnetic order, or give one to a crystal that really has none."], "values": {"filled_shells": {"K 3p": {"electrons_per_atom": 6.0, "centre_eV": -12.04, "lower_mark_eV": -12.1, "upper_mark_eV": -12.0}, "Cd 4d": {"electrons_per_atom": 10.0, "centre_eV": -7.01, "lower_mark_eV": -7.2, "upper_mark_eV": -6.2}, "Ni 3d": {"electrons_per_atom": 8.3, "centre_eV": -3.14, "lower_mark_eV": -5.0, "upper_mark_eV": -1.3}, "Cl 3p": {"electrons_per_atom": 5.7, "centre_eV": -1.72, "lower_mark_eV": -3.8, "upper_mark_eV": -0.6}}, "shares_within_0.3_eV_of_the_valence_band_top_percent": {"Cl 3p": 86, "Ni 3d": 10, "Cd 4d": 2, "the rest": 1}, "shares_within_0.3_eV_of_the_conduction_band_bottom_percent": {"Ni 3d": 76, "Cl 3p": 13, "the rest": 11}, "shares_of_the_highest_filled_state_percent": {"Cl 3p": 87, "Ni 3d": 9, "Cd 4d": 3, "the rest": 1}, "shares_of_the_lowest_empty_state_percent": {"Ni 3d": 76, "Cl 3p": 10, "the rest": 14}}, "structure": {"cell": {"a": 6.974, "c": 35.843}, "sites": [["K", "6c", 0, 0, 0.1279], ["K", "6c", 0, 0, 0.2957], ["Cd", "6c", 0, 0, 0.414], ["Ni", "3a", 0, 0, 0], ["Ni", "3b", 0, 0, 0.5], ["Cl", "18h", 0.1606, 0.8394, 0.0389], ["Cl", "18h", 0.1644, 0.8356, 0.4608]], "relaxed_in": "r²SCAN+U+rVV10 (U = 2.4 eV on Ni)", "starting_structure": "a calculated one from the Alexandria database"}, "ground_state": {"method": "r²SCAN+U+rVV10", "program": "our DFT code", "energy_above_hull_meV_per_atom": 50, "magnetic_order": "antiferromagnetic"}, "notes_on_the_results": {"notes": ["The highest energy at which K 3p holds most of the states is −11.95 eV, and the next band begins 4.70 eV above that."]}, "run_times": {"this_property": ["Our DFT code, r²SCAN+U+rVV10 single point with density of states (40 atoms, 36 k-points, 200-point k-mesh for the density of states, spin-polarised): 4.3 min on 16 vCPUs (Intel Xeon)."]}}